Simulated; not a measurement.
{"formula": "LiH", "space_group": "Fm-3m", "property": "relaxed structure and ground state", "method": {"name": "MS2", "program": "VASP 6.6.1", "in_general": "The crystal is relaxed with density functional theory in VASP, a plane-wave PAW code, using MS2, a meta-GGA functional, with spin. DFT starts from a learned potential's guess (PET-MAD or PET-OMat) where that lies near the starting structure, and from the starting structure too where the guess goes far. A few collinear magnetic orders are tried wherever a moment survives, and the relaxation keeps the starting symmetry unless such an order lowers it. All this is at 0 K, for perfectly ordered crystals, without zero-point energy, spin–orbit coupling, a Hubbard U or long-range dispersion forces. VASP gives the energies, forces and stresses, and our own optimiser moves the atoms and the cell, with the stress corrected for the finite cutoff. In our tests, runs on one structure settled in states up to 0.17 eV per atom apart, and volumes were up to 8% too small."}, "structure": {"cell": {"a": 3.965}, "sites": [["Li", "4a", 0, 0, 0], ["H", "4b", 0.5, 0.5, 0.5]], "relaxed_in": "MS2", "starting_structure": "a measured one, of the deuterated compound, from the Crystallography Open Database", "before_relaxation": {"space_group": "Fm-3m", "cell": {"a": 4.074}, "sites": [["Li", "4a", 0, 0, 0], ["H", "4b", 0.5, 0.5, 0.5]]}}, "values": {"volume_Å3_per_atom": 7.79, "density_g_per_cm3": 0.85, "formation_energy_eV_per_atom": -0.518, "band_gap_eV": 3.52, "least_direct_gap_eV": 3.52, "magnetic_order": "none"}, "measured": ["Measured at an unlisted temperature: a = 4.074 Å (Wu et al., Acta Crystallographica B, 2007; COD 2102764). That crystal had deuterium in place of hydrogen. The relaxed volume is 7.8% smaller."], "notes_on_the_results": {"notes": ["Relaxed LiH: space group Fm-3m, 2 atoms in the primitive cell, 7.79 Å³ per atom, 0.85 g/cm³", "Neighbours: Li has 6 H at 1.98 Å [LiH₆ octahedron]. H has 6 Li at 1.98 Å. The shortest Li–Li distance is 2.80 Å.", "Formation energy: −0.518 eV per atom, from bcc Li (space group Im-3m) and H₂ molecules.", "Magnetism: no moments survive from a start with parallel spins.", "Band gap (MS2): 3.52 eV, direct, at X."]}, "run_times": {"this_calculation": ["VASP, MS2 single point, 2 runs (2 atoms): 13 s (7×7×7 k-mesh, spin-polarised, light settings) and 15 s (11×11×11 k-mesh) on 4 vCPUs (AMD EPYC).", "The learned potential PET-OMat, finite-difference Hessian to precondition DFT's relaxation (2 atoms): 9 s on 4 vCPUs (AMD EPYC).", "VASP, MS2 relaxation (2 atoms, 7×7×7 k-mesh, 3 steps): 25 s on 4 vCPUs (AMD EPYC).", "VASP, MS2 single point with band energies (2 atoms, 8×8×8 k-mesh, bands at 145 k-points): 33 s on 4 vCPUs (AMD EPYC).", "Together these used 6.3 vCPU-minutes."]}}